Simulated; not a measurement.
{"material": "a (001) superlattice of rutile TiO₂ and GeO₂, with 5 and 1 planes of cations in turn, stress-free", "wanted": "its energy against competing phases", "series": ["a (001) superlattice of rutile TiO₂ and another oxide, with 5 and 1 planes of cations in turn, stress-free: that oxide changes", "a (001) superlattice of rutile TiO₂ and GeO₂, stress-free: the number of planes of each changes", "a (hkl) superlattice of rutile TiO₂ and GeO₂, with 5 and 1 planes of cations in turn, stress-free: the layers' plane changes"], "method": "Plane-wave PAW DFT in VASP 6.6.1 (a patched build, r10), at 0 K and without spin, in a neutral periodic cell, Ti₁₀Ge₂O₂₄. It has a cutoff of 600 eV, mostly the GW potentials, a correction for Pulay stress, and 8 k-points, moved a quarter of a step off Γ. The learned potential PET-MAD searched for distortions from 34 shaken starts, and PBEsol relaxed its lowest 2 minima and went on from the lowest. Each functional relaxed the atoms and the lattice itself, and went on downhill wherever a vibration at Γ was unstable, alone or with a strain, whose stiffness was taken from the learned potential. So only distortions with this cell's period were tried. Each other phase has its own search and relaxations, in a cell and on a k-mesh of its own. HSE06's energies are for the r²SCAN+rVV10 structures, as PBEsol's on a fine k-mesh plus the hybrid's change from it on a coarse one.", "definitions": "A formula unit is that of the undoped host, TiO₂, with its share of any added or missing atoms. Energies have no zero-point or thermal part, and no surfaces. A cell's framework is the bonds of the cations on Ti's sites, up to 1.3 times each one's mean length. The cell counts as its phase while it keeps most of the ideal framework's bonds, gains few others, and keeps roughly its shape, so it may be tilted, distorted, or rebuilt around a dopant. Coordinations are Hoppe's effective ones. Other compounds of these elements, which weren't tried, may lie lower.", "known_errors": ["Against measurements, where the first method is judged by marks that were set beforehand.", "The enthalpy from undoped rutile to anatase, brookite and α-PbO₂-type TiO₂, in r²SCAN+rVV10, PBEsol, the LDA and HSE06: 3 changes are off by 169%, 287%, 240% and 305% of their mean size (mark 50%); the sign is right in 0, 0, 0 and 0 of 3 (mark 100%). That misses.", "No superlattice has a check against measurements.", "No energy of splitting has a check against measurements.", "In four cases, finer k-meshes moved these energies by up to 1.5 meV per formula unit (6% of that difference), and HSE06's by up to 4 meV (1% of that one).", "The learned potential slightly favours polar forms. Of the first 135 cells that were searched again from another seed, two ended lower, by 1 and 4 meV per formula unit. "], "a_formula_unit_could_split_into": {"rutile TiO₂": 0.833, "rutile GeO₂": 0.167}, "its energy over the compounds into which it could split, in meV per formula unit": {"r²SCAN+rVV10": 40.9, "PBEsol": 37.2, "LDA": 41.1, "HSE06": 42.2, "methods_agree_on_the_sign": "yes"}, "each_phase_in_r²SCAN+rVV10": {"rutile": {"space_group": "C2/m", "a_b_c_A": [4.556, 4.556, 2.942], "volume_per_formula_unit_A3": 30.54, "mean_bond_A_and_coordination": {"Ti": [1.95, 5.9], "Ge": [1.901, 6.0]}, "framework's_bonds": {"ideal": 72, "lost": 0, "new": 0}, "largest_shift_from_an_ideal_site_A": 0.09, "HSE06_gap_eV": 3.38}, "rutile TiO₂": {"space_group": "P4_2/mnm", "a_b_c_A": [4.584, 4.584, 2.951], "volume_per_formula_unit_A3": 31.0, "mean_bond_A_and_coordination": {"Ti": [1.954, 6.0]}, "framework's_bonds": {"ideal": 48, "lost": 0, "new": 0}, "largest_shift_from_an_ideal_site_A": 0.0, "HSE06_gap_eV": 3.4}, "rutile GeO₂": {"space_group": "P4_2/mnm", "a_b_c_A": [4.404, 4.404, 2.875], "volume_per_formula_unit_A3": 27.87, "mean_bond_A_and_coordination": {"Ge": [1.887, 6.0]}, "framework's_bonds": {"ideal": 48, "lost": 0, "new": 0}, "largest_shift_from_an_ideal_site_A": 0.0, "HSE06_gap_eV": 3.77}}, "run_times": ["a search with the learned potential PET-MAD, 3 runs (24 to 36 atoms): 45 to 217 s each on 16 vCPUs (AMD EPYC).", "PBEsol relaxation in VASP, 3 runs (36 atoms): 169 to 382 s each on 32 vCPUs (AMD EPYC).", "PBEsol forces on displaced atoms in VASP, 2 runs (36 atoms): 935 to 1,773 s each on 32 vCPUs (AMD EPYC, Intel Xeon).", "r²SCAN+rVV10 relaxation in VASP (36 atoms): 975 s on 32 vCPUs (AMD EPYC).", "PBEsol permittivity and Born charges by perturbation theory in VASP, 2 runs (36 atoms): 1,286 to 1,494 s each on 32 vCPUs (AMD EPYC).", "r²SCAN+rVV10 forces on displaced atoms in VASP, 2 runs (36 atoms): 1,338 to 1,416 s each on 32 vCPUs (AMD EPYC).", "r²SCAN+rVV10 forces on a crystal that slides across the grid in VASP, 3 runs (24 to 36 atoms): 154 to 1,070 s each on 16 vCPUs (AMD EPYC, Intel Xeon).", "r²SCAN+rVV10 relaxation under constant forces in VASP (36 atoms): 1,260 s on 32 vCPUs (AMD EPYC).", "r²SCAN+rVV10 levels on a fine mesh in VASP (36 atoms): 750 s on 32 vCPUs (AMD EPYC).", "PBEsol relaxation under constant forces in VASP (36 atoms): 392 s on 32 vCPUs (AMD EPYC).", "PBEsol levels on a fine mesh in VASP, 2 runs (36 atoms): 414 to 569 s each on 32 vCPUs (AMD EPYC).", "LDA relaxation in VASP (36 atoms): 398 s on 32 vCPUs (AMD EPYC).", "LDA forces on displaced atoms in VASP (36 atoms): 892 s on 32 vCPUs (AMD EPYC).", "LDA permittivity and Born charges by perturbation theory in VASP (36 atoms): 1,380 s on 32 vCPUs (Intel Xeon).", "LDA relaxation under constant forces in VASP (36 atoms): 295 s on 32 vCPUs (Intel Xeon).", "LDA levels on a fine mesh in VASP (36 atoms): 571 s on 32 vCPUs (AMD EPYC).", "HSE06 single point in VASP, 3 runs (24 to 36 atoms): 557 to 1,899 s each on 32 vCPUs (AMD EPYC, Intel Xeon).", "dielectric-dependent hybrid single point in VASP (36 atoms): 1,542 s on 32 vCPUs (AMD EPYC).", "PBEsol relaxation in VASP, 6 runs (24 atoms): 185 to 577 s each on 16 vCPUs (AMD EPYC, Intel Xeon).", "PBEsol forces on displaced atoms in VASP, 9 runs (24 atoms): 512 to 931 s each on 16 vCPUs (AMD EPYC, Intel Xeon).", "r²SCAN+rVV10 relaxation in VASP, 4 runs (24 atoms): 936 to 1,492 s each on 16 vCPUs (AMD EPYC, Intel Xeon).", "PBEsol permittivity and Born charges by perturbation theory in VASP, 2 runs (24 atoms): 937 to 1,226 s each on 16 vCPUs (AMD EPYC).", "r²SCAN+rVV10 forces on displaced atoms in VASP, 4 runs (24 atoms): 676 to 924 s each on 16 vCPUs (AMD EPYC, Intel Xeon).", "LDA relaxation in VASP, 2 runs (24 atoms): 311 to 877 s each on 16 vCPUs (AMD EPYC).", "LDA forces on displaced atoms in VASP, 2 runs (24 atoms): 286 to 407 s each on 16 vCPUs (AMD EPYC, Intel Xeon).", "PBEsol levels on a fine mesh in VASP, 2 runs (24 atoms): 126 to 295 s each on 16 vCPUs (AMD EPYC, Intel Xeon)."]}